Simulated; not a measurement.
{"formula": "Tl3PaPu2Te6", "space_group": "C2/m", "property": "orbital make-up of the electronic states", "method": {"name": "r²SCAN+rVV10, with Löwdin's projections of the states", "program": "our DFT code", "known_error": "In our tests on 61 crystals, our DFT code and VASP agreed within 0.05 eV on a centre and 1 point on a share nine times in ten, but another choice of orbitals often changes a share by 10 to 60% of itself, and typically moves a centre by 0.1 eV, or by 0.3 for an early metal's d and 0.7 for a metal's p."}, "notes": ["Our DFT code projects the states on free atoms' orbitals, made orthogonal by Löwdin's method, and our own script averages over energy, so counts and shares are approximate.", "A shell's centre is the mean energy of the middle 80% of its filled states, over all its element's atoms, and its marks are the means around their 10% and 90% points. Its count includes its share of the bonds, so a formally empty shell has one too.", "In reality the 5f states of Pa and Pu are much changed by spin–orbit coupling and by correlation, which are left out, so their figures are only a rough guide.", "Densities of states are of both spins, and are converged to about 5%, except beside narrow peaks and in dips. Those at the Fermi level are averaged over about 0.1 eV, so beside a steep edge they take in its tail.", "Most metals' empty p shells aren't projected on, so their neighbours' counts and shares take in part of that weight.", "The d shells of Pa and Pu are wide enough to take in part of the neighbours' states, so their weight in the filled states and at the Fermi level can be too high.", "These states are calculated without spin–orbit coupling, which would split Te 5p and Tl 6p.", "The remaining notes are on the crystal's structure and ground state.", "Few compounds of Pa have been made, so a missing competing phase is likelier than usual.", "A partly filled 5f shell has several states in r²SCAN, and a calculation can end in one that is up to 0.1 eV per atom above the lowest, with another gap and another ranking of the magnetic orders. In our tests, r²SCAN's volumes for metals with moments on uranium, plutonium or americium ran from 6% too small to 15% too large.", "DFT can miss strong correlation in the 5f bands of protactinium and plutonium, so the real states at the Fermi level may be quite different.", "r²SCAN+rVV10 can give a metal moments that are too large, or that the real one lacks, and can choose the wrong order."], "caution": "The crystal's structure or ground state is in some doubt; see the notes after the results.", "values": {"filled_shells": {"Tl 6s": {"electrons_per_atom": 1.9, "centre_eV": -5.65, "lower_mark_eV": -6.7, "upper_mark_eV": -2.1}, "Tl 6p": {"electrons_per_atom": 1.0, "centre_eV": null, "lower_mark_eV": null, "upper_mark_eV": -2.4}, "Pa 6d": {"electrons_per_atom": 2.5, "centre_eV": null, "lower_mark_eV": null, "upper_mark_eV": -1.9}, "Pa 5f": {"electrons_per_atom": 1.8, "centre_eV": -1.0, "lower_mark_eV": -2.8, "upper_mark_eV": -0.3}, "Pu 6d": {"electrons_per_atom": 1.9, "centre_eV": null, "lower_mark_eV": null, "upper_mark_eV": -2.0}, "Pu 5f": {"electrons_per_atom": 5.5, "centre_eV": -0.9, "lower_mark_eV": -1.8, "upper_mark_eV": -0.3}, "Te 5s": {"electrons_per_atom": 1.6, "centre_eV": -11.44, "lower_mark_eV": -12.2, "upper_mark_eV": -10.0}, "Te 5p": {"electrons_per_atom": 4.3, "centre_eV": -2.97, "lower_mark_eV": -4.7, "upper_mark_eV": -2.0}}, "states_at_the_fermi_level_per_eV_per_atom": 0.76, "mean_states_per_eV_per_atom_in_ranges_from_the_fermi_level": {"−1.5 to 0 eV": 0.69, "−0.3 to 0 eV": 0.28, "0 to 0.3 eV": 0.28, "0 to 1.5 eV": 1.06}, "shares_at_the_fermi_level_percent": {"Pu 5f": 91, "Pa 5f": 4, "Te 5p": 1, "Pu 6d": 1, "Pa 6d": 1}, "states_at_the_fermi_level_per_eV_per_atom_of_its_element": {"Tl 6s": 0.002, "Tl 6p": 0.015, "Pa 6d": 0.051, "Pa 5f": 0.41, "Pu 6d": 0.059, "Pu 5f": 4.18, "Te 5s": 0.002, "Te 5p": 0.021}}, "structure": {"cell": {"a": 7.813, "b": 13.566, "c": 8.48, "beta": 107.99}, "sites": [["Tl", "2a", 0, 0, 0], ["Tl", "4g", 0, 0.3312, 0], ["Pa", "2d", 0, 0.5, 0.5], ["Pu", "4h", 0, 0.1667, 0.5], ["Te", "4i", 0.2482, 0, 0.7216], ["Te", "8j", 0.2358, 0.3373, 0.7194]], "relaxed_in": "r²SCAN+rVV10", "starting_structure": "a calculated one from the Alexandria database"}, "ground_state": {"method": "r²SCAN+rVV10", "program": "our DFT code", "energy_above_hull_meV_per_atom": 6, "magnetic_order": "antiferromagnetic", "kind_of_order_is_decided_in_this_method": false}, "notes_on_the_results": {"notes": ["Part of Tl 6p lies far down, among the s bands, which pull its lower mark down to −11.5 eV, and can pull its centre too, which comes out at −4.59 eV, so neither is given as a value.", "Part of Pa 6d lies far down, among the s bands, which pull its lower mark down to −10.9 eV, and can pull its centre too, which comes out at −3.96 eV, so neither is given as a value.", "Part of Pu 6d lies far down, among the s bands, which pull its lower mark down to −11.4 eV, and can pull its centre too, which comes out at −4.33 eV, so neither is given as a value.", "Energies are from the Fermi level, and states are counted down to −12 eV, or −17 for Tl 6s, Tl 6p, Pa 6d, Pu 6d, Te 5s and Te 5p. A shell may have gaps between its marks, so its centre is a mean and needn't be a level. Weight in a distant band can pull a mark far out, and the centre too.", "Within 1.5 eV of the Fermi level the density of states, per eV and atom and averaged over about 0.1 eV, is highest (2.33) at +1.30 eV. Unaveraged, it is under 0.002, as in a gap or a very light band, from about −0.92 to −0.58 eV.", "The remaining notes are on the crystal's structure and ground state.", "The ground state's moments on protactinium and plutonium are the spins alone, without the orbital moments that spin–orbit coupling brings. The real moments on protactinium and plutonium, and their order, may be quite different, and in many such metals they vanish.", "The magnetic order is undecided, since the lowest states are too close to rank with confidence."]}, "run_times": {"this_property": ["Our DFT code, r²SCAN+rVV10 single point with density of states (24 atoms, 108 k-points, 400-point k-mesh for the density of states, spin-polarised): 18 min on 32 vCPUs (Intel Xeon)."]}}